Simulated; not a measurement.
{"formula": "CdZn2Te3", "space_group": "Cc", "property": "spin–orbit splittings at the band edges", "method": {"name": "r²SCAN with spin–orbit coupling", "program": "dft", "known_error": "In our tests on 11 semiconductors with no atom heavier than tellurium, r²SCAN's split-off energies were typically 5% under the measured ones (in Carrier and Wei, arXiv:cond-mat/0403409), while its gaps are usually too narrow, and its spin splittings have had only one test against measurement (Sakano et al., arXiv:1205.3005)."}, "notes": ["The bands, and so the gap, were made self-consistent with spin–orbit coupling, with no atom moved.", "The remaining notes are on the crystal's structure and ground state.", "The gap in r²SCAN+rVV10 is typically 20 to 30% too narrow, by our tests.", "With spin–orbit coupling a gap in r²SCAN+rVV10 is usually too narrow, so it needn't be nearer the real one than the gap without."], "structure": {"cell": {"a": 7.614, "b": 13.23, "c": 7.596, "beta": 109.18}, "sites": [["Cd", "4a", 0, 0.086, 0], ["Zn", "4a", 0.0006, 0.4169, 0.0019], ["Zn", "4a", 0.0008, 0.2542, 0.5026], ["Te", "4a", 0.1092, 0.4183, 0.3699], ["Te", "4a", 0.133, 0.2598, 0.8716], ["Te", "4a", 0.1357, 0.0927, 0.3904]], "relaxed_in": "r²SCAN+rVV10", "starting_structure": "a calculated one from the Alexandria database"}, "values": {"r²SCAN_gap_without_the_coupling_eV": 1.59, "r²SCAN_gap_with_the_coupling_eV": 1.33, "valence_top_at": "Γ", "conduction_bottom_at": "Γ", "valence_spin_splitting_meV": 0, "valence_spin_splitting_coefficient_α_eV_Å": "under 0.05", "conduction_spin_splitting_meV": 0, "conduction_spin_splitting_coefficient_α_eV_Å": "under 0.05"}, "ground_state": {"method": "r²SCAN+rVV10", "program": "dft", "energy_above_hull_meV_per_atom": 5, "magnetic_order": "none"}, "notes_on_the_results": {"notes": ["Without the coupling, the valence edge at Γ has three levels within 14 meV. With it, the second pair of levels there lies 8.8 meV lower than the first, and the third 858 meV lower. The closest fit to one threefold level has a split-off energy of 854 meV. That doesn't count as a value, since without the coupling another level lies 856 meV lower, and the coupling here may be strong enough to mingle the two.", "Without the coupling, the conduction edge isn't a threefold level that lies clear of the other bands, so it gets no split-off energy.", "Spins at the valence edge: the band's two branches lie within 1 meV of each other. Near Γ they have no splitting that is linear in k, or one with a coefficient under 0.05 eV Å. The fit gives about 0.029, which is too small to be resolved here.", "Spins at the conduction edge: the band's two branches lie within 1 meV of each other. Near Γ they have no splitting that is linear in k, or one with a coefficient under 0.05 eV Å. The fit gives about 0.017, which is too small to be resolved here."]}, "run_times": {"this_property": ["r²SCAN single point, 2 runs (12 atoms): 14 s (3×3×3 k-mesh) and 1.9 min (5×5×5 k-mesh) on 4 vCPUs.", "r²SCAN single point with band energies (12 atoms, 3×3×3 k-mesh, bands at 72 k-points): 14 s on 16 vCPUs (AMD EPYC).", "r²SCAN single point with band energies (12 atoms, 3×3×3 k-mesh, bands at 5 k-points): 17 s on 4 vCPUs (Intel Xeon Platinum 8488C).", "r²SCAN+SOC single point with band energies (12 atoms, 3×3×3 k-mesh, with a search for the band edges over many further k-points): 92 s on 16 vCPUs (AMD EPYC).", "Together these used 38 vCPU-minutes."]}}